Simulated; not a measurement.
{"formula": "Mn3CoAs4", "space_group": "P2/m", "property": "magnetic ground state among collinear orders", "method": {"name": "r²SCAN", "program": "dft", "known_error": "On metals of V to Ni other than oxides and halides in our tests, it told rightly whether a magnet has a net moment or is an antiferromagnet in 82 of 96, made strong magnets' net moments 14% too large on average, and gave moments to 13 of 22 that have no magnetic order. Its competing phases and elements may have used any of our builds. Put on one zero, their energies agreed within 0.13 meV per atom in nine of ten, but about one magnetic run in fifty ended in another state."}, "notes": ["The moments are spins alone, and a site's is that within a sphere whose radius is about 0.4 of its atom's shortest bond.", "A label such as Mn2 counts that element's sites, in the structure's order.", "The polarisation is averaged over about 0.1 eV.", "Moments that are too large can reverse the polarisation's sign, as they do in iron.", "r²SCAN puts the magnetic metals Cr, Fe and Co too low in energy beside many of their compounds, so one that has been made can seem unstable, most of all where that element is among its competing phases.", "In our tests r²SCAN made most magnetic metals' net moments too large, a few by over half. A weak moment can be several times too large, and even a large one may not be real.", "r²SCAN's large moments on Mn made several metals' volumes over 5% too large in our tests."], "caution": "Some of these results are doubtful; see the notes after them.", "structure": {"cell": {"a": 5.51, "b": 3.734, "c": 6.432, "beta": 90}, "sites": [["Mn", "1a", 0, 0, 0], ["Mn", "1d", 0.5, 0, 0], ["Mn", "1f", 0, 0.5, 0.5], ["Co", "1h", 0.5, 0.5, 0.5], ["As", "2m", 0.2722, 0, 0.3418], ["As", "2n", 0.2598, 0.5, 0.828]], "relaxed_in": "r²SCAN", "starting_structure": "a calculated one from the Open Quantum Materials Database"}, "values": {"magnetic_order": "ferromagnetic", "kind_of_order_is_decided_in_this_method": true, "net_moment_μB_per_formula_unit": 11.82, "magnetisation_T": 1.04, "site_moments_μB": {"Mn2": 3.53, "Mn1": 3.78, "Mn3": 3.74, "Co": 1.19, "As1": -0.16, "As2": -0.15}, "spin_polarisation_at_fermi_level_percent": 33, "list_of_orders": [{"order": "parallel spins", "energy_meV_per_magnetic_atom": 0}, {"order": "spins opposed in half of the Mn1–Mn2 pairs at 2.76 Å and none of the Mn1–Mn3 pairs at 3.72 Å", "energy_meV_per_magnetic_atom": 71}, {"order": "spins opposed in all of the Mn1–Mn2 pairs at 2.76 Å and none of the Mn1–Mn3 pairs at 3.72 Å", "energy_meV_per_magnetic_atom": 71}]}, "ground_state": {"method": "r²SCAN", "program": "dft", "energy_above_hull_meV_per_atom": 33}, "notes_on_the_results": {"notes": ["By their coarse meshes of k-points, the list's energies can be several meV off.", "The crystal's relaxation began in space group Pm with 8 atoms in the primitive cell, and ended within 0.03 Å of the higher symmetry of space group P2/m.", "This is the lowest state found from 36 collinear starts. The list's distances and energies, per Mn or Co atom, are from rougher runs with fewer k-points, on the structure relaxed from parallel spins. With the two compared states relaxed and with the full k-points, the best other state lies 59 meV per Mn or Co atom higher. The list leaves out further states, from +74 up."]}}